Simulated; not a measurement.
{"formula": "Tm3Ru4Ge13", "space_group": "Pm-3n", "property": "orbital make-up of the electronic states", "method": {"name": "r²SCAN, with Löwdin's projections of the states", "program": "our DFT code", "known_error": "In our tests on 61 crystals, our DFT code and VASP agreed within 0.05 eV on a centre and 1 point on a share nine times in ten, but another choice of orbitals often changes a share by 10 to 60% of itself, and typically moves a centre by 0.1 eV, or by 0.3 for an early metal's d and 0.7 for a metal's p."}, "notes": ["Our DFT code projects the states on free atoms' orbitals, made orthogonal by Löwdin's method, and our own script averages over energy, so counts and shares are approximate.", "A shell's centre is the mean energy of the middle 80% of its filled states, over all its element's atoms, and its marks are the means around their 10% and 90% points. Its count includes its share of the bonds, so a formally empty shell has one too.", "Energies are from the Fermi level, and states are counted down to −12 eV, or −17 for Tm 5d, Ge 4s and Ge 4p. A shell may have gaps between its marks, so its centre is a mean and needn't be a level. Weight in a distant band can pull a mark far out, and the centre too.", "Densities of states are of both spins, and are converged to about 5%, except beside narrow peaks and in dips. Those at the Fermi level are averaged over about 0.1 eV, so beside a steep edge they take in its tail.", "The rest of the states lies in shells that aren't named, such as most elements' outer s, or in no orbital, as between the atoms. Most metals' empty p shells aren't projected on, so their neighbours' counts and shares take in part of that weight.", "The d shell of Tm is wide enough to take in part of the neighbours' states, so its weight in the filled states and at the Fermi level can be too high.", "The remaining notes are on the crystal's structure and ground state.", "Tm is calculated as trivalent, with its 4f electrons held in the core, so their moment and levels are left out. Its PAW file is pslibrary's, regenerated with an added f projector that was set by agreement with VASP."], "values": {"filled_shells": {"Tm 5d": {"electrons_per_atom": 2.1, "centre_eV": -3.19, "lower_mark_eV": -8.9, "upper_mark_eV": -0.7}, "Ru 4d": {"electrons_per_atom": 7.5, "centre_eV": -2.67, "lower_mark_eV": -5.3, "upper_mark_eV": -0.9}, "Ge 4s": {"electrons_per_atom": 1.4, "centre_eV": -8.41, "lower_mark_eV": -11.2, "upper_mark_eV": -3.4}, "Ge 4p": {"electrons_per_atom": 2.6, "centre_eV": -3.39, "lower_mark_eV": -8.3, "upper_mark_eV": -0.7}}, "states_at_the_fermi_level_per_eV_per_atom": 0.31, "mean_states_per_eV_per_atom_in_ranges_from_the_fermi_level": {"−1.5 to 0 eV": 0.6, "−0.3 to 0 eV": 0.3, "0 to 0.3 eV": 0.35, "0 to 1.5 eV": 0.29}, "shares_at_the_fermi_level_percent": {"Ge 4p": 52, "Ru 4d": 25, "Tm 5d": 13, "Ge 4s": 6, "the rest": 4}, "states_at_the_fermi_level_per_eV_per_atom_of_its_element": {"Tm 5d": 0.27, "Ru 4d": 0.39, "Ge 4s": 0.029, "Ge 4p": 0.25}}, "structure": {"cell": {"a": 8.944}, "sites": [["Tm", "6c", 0.25, 0, 0.5], ["Ru", "8e", 0.25, 0.25, 0.25], ["Ge", "2a", 0, 0, 0], ["Ge", "24k", 0, 0.1459, 0.2992]], "relaxed_in": "r²SCAN", "starting_structure": "a calculated one from the Materials Project"}, "ground_state": {"method": "r²SCAN", "program": "our DFT code", "energy_above_hull_meV_per_atom": 60, "magnetic_order_without_4f_moments": "none"}, "notes_on_the_results": {"notes": ["Within 1.5 eV of the Fermi level the density of states, per eV and atom and averaged over about 0.1 eV, is highest (0.84) at −0.75 eV. Within 1.5 eV of the Fermi level it is lowest (0.21) at +0.85 eV."]}, "run_times": {"this_property": ["Our DFT code, r²SCAN single point with density of states (40 atoms, 4×4×4 k-mesh, 8×8×8 k-mesh for the density of states): 2.7 min on 16 vCPUs (Intel Xeon)."]}}